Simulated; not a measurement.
{"formula": "Ba6Te5Se", "space_group": "C2/m", "property": "orbital make-up of the electronic states", "method": {"name": "r²SCAN+rVV10, with Löwdin's projections of the states", "program": "our DFT code", "known_error": "In our tests on 61 crystals, our DFT code and VASP agreed within 0.05 eV on a centre and 1 point on a share nine times in ten, but another choice of orbitals often changes a share by 10 to 60% of itself, and typically moves a centre by 0.1 eV, or by 0.3 for an early metal's d and 0.7 for a metal's p."}, "notes": ["Our DFT code projects the states on free atoms' orbitals, made orthogonal by Löwdin's method, and our own script averages over energy, so counts and shares are approximate.", "A shell's centre is the mean energy of the middle 80% of its filled states, over all its element's atoms, and its marks are the means around their 10% and 90% points. Its count includes its share of the bonds, so a formally empty shell has one too.", "Energies are from the valence-band top, and states are counted down to −17 eV. A shell may have gaps between its marks, so its centre is a mean and needn't be a level. Weight in a distant band can pull a mark far out, and the centre too.", "The shares of the highest filled and the lowest empty state are means over any states that are degenerate with them. Those within 0.3 eV can differ, since a flatter band nearby can outweigh that state.", "The rest of the states lies in shells that aren't named, such as most elements' outer s, or in no orbital, as between the atoms. Most metals' empty p shells aren't projected on, so their neighbours' counts and shares take in part of that weight.", "The empty d shell of Ba is projected on for the shares, and not for the counts.", "The d shell of Ba is wide enough to take in part of the neighbours' states, so its weight in the filled states can be too high.", "These states are calculated without spin–orbit coupling, which would split Ba 5p, Se 4p and Te 5p.", "The remaining notes are on the crystal's structure and ground state.", "The gap in r²SCAN+rVV10 is typically 20 to 30% too narrow, by our tests.", "With spin–orbit coupling a gap in r²SCAN+rVV10 is usually too narrow, so it needn't be nearer the real one than the gap without."], "values": {"filled_shells": {"Ba 5p": {"electrons_per_atom": 6.0, "centre_eV": -12.48, "lower_mark_eV": -12.7, "upper_mark_eV": -12.0}, "Te 5s": {"electrons_per_atom": 1.9, "centre_eV": -9.26, "lower_mark_eV": -10.3, "upper_mark_eV": -9.1}, "Te 5p": {"electrons_per_atom": 5.4, "centre_eV": -0.94, "lower_mark_eV": -1.7, "upper_mark_eV": -0.4}, "Se 4p": {"electrons_per_atom": 5.5, "centre_eV": -1.19, "lower_mark_eV": -1.7, "upper_mark_eV": -0.7}}, "shares_within_0.3_eV_of_the_valence_band_top_percent": {"Te 5p": 85, "Ba 5d": 7, "Se 4p": 5, "the rest": 3}, "shares_within_0.3_eV_of_the_conduction_band_bottom_percent": {"Ba 5d": 95, "Te 5p": 2, "the rest": 3}, "shares_of_the_highest_filled_state_percent": {"Te 5p": 89, "Se 4p": 7, "the rest": 3}, "shares_of_the_lowest_empty_state_percent": {"Ba 5d": 98, "the rest": 2}}, "structure": {"cell": {"a": 8.513, "b": 14.741, "c": 8.51, "beta": 109.49}, "sites": [["Ba", "4i", 0.2583, 0, 0.745], ["Ba", "8j", 0.2434, 0.3381, 0.7448], ["Te", "2a", 0, 0, 0], ["Te", "4g", 0, 0.3308, 0], ["Te", "4h", 0, 0.1664, 0.5], ["Se", "2d", 0, 0.5, 0.5]], "relaxed_in": "r²SCAN+rVV10", "starting_structure": "a calculated one from the Alexandria database"}, "ground_state": {"method": "r²SCAN+rVV10", "program": "our DFT code", "energy_above_hull_meV_per_atom": 9, "magnetic_order": "none"}, "notes_on_the_results": {"notes": ["The highest energy at which Ba 5p holds most of the states is −12.31 eV, and the next band begins 1.35 eV above that."]}, "run_times": {"this_property": ["Our DFT code, r²SCAN+rVV10 single point with density of states, 2 runs (12 atoms, 48 k-points, 448-point k-mesh for the density of states): 50 to 83 s each on 16 vCPUs (AMD EPYC).", "Of these, the runs added for the analysis of the shells (methods run: r²SCAN+rVV10) used 13 vCPU-minutes.", "Of these, the runs added for the analysis of the band edges (methods run: r²SCAN+rVV10) used 22 vCPU-minutes.", "A calculation may also rest on runs that weren't added for it."]}}